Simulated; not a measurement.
{"formula": "Rb5Hg2F12", "space_group": "C2/m", "property": "orbital make-up of the electronic states", "method": {"name": "r²SCAN, with Löwdin's projections of the states", "program": "our DFT code", "known_error": "In our tests on 61 crystals, our DFT code and VASP agreed within 0.05 eV on a centre and 1 point on a share nine times in ten, but another choice of orbitals often changes a share by 10 to 60% of itself, and typically moves a centre by 0.1 eV, or by 0.3 for an early metal's d and 0.7 for a metal's p."}, "notes": ["Our DFT code projects the states on free atoms' orbitals, made orthogonal by Löwdin's method, and our own script averages over energy, so counts and shares are approximate.", "A shell's centre is the mean energy of the middle 80% of its filled states, over all its element's atoms, and its marks are the means around their 10% and 90% points. Its count includes its share of the bonds, so a formally empty shell has one too.", "What a shell has below the lowest energy that is counted, as in the 2s bands of N, O and F, is left out, so its count can be short.", "Energies are from the Fermi level, and states are counted down to −12 eV, or −17 for Rb 4p and Hg 5d. A shell may have gaps between its marks, so its centre is a mean and needn't be a level. Weight in a distant band can pull a mark far out, and the centre too.", "Densities of states are of both spins, and are converged to about 5%, except beside narrow peaks and in dips. Those at the Fermi level are averaged over about 0.1 eV, so beside a steep edge they take in its tail.", "The empty d shell of Rb isn't projected on, though those of Ca, Sr and Ba are. So the other atoms' figures take in part of that weight, and can read up to about a fifth higher than they would beside one of those three.", "The rest of the states lies in shells that aren't named, such as most elements' outer s, or in no orbital, as between the atoms. Most metals' empty p shells aren't projected on, so their neighbours' counts and shares take in part of that weight.", "These states are calculated without spin–orbit coupling, which would split Hg 5d and Rb 4p.", "The remaining notes are on the crystal's structure and ground state.", "Without a U, r²SCAN can turn an insulating oxide or halide with moments into a metal.", "r²SCAN can give a metal moments that are too large, or that the real one lacks, and can choose the wrong order."], "caution": "The crystal's structure or ground state is in some doubt; see the notes after the results.", "values": {"filled_shells": {"Rb 4p": {"electrons_per_atom": 6.0, "centre_eV": -8.46, "lower_mark_eV": -8.7, "upper_mark_eV": -8.1}, "Hg 5d": {"electrons_per_atom": 9.7, "centre_eV": -4.6, "lower_mark_eV": -5.7, "upper_mark_eV": -1.3}, "F 2p": {"electrons_per_atom": 5.6, "centre_eV": -2.58, "lower_mark_eV": -4.6, "upper_mark_eV": -1.4}}, "states_at_the_fermi_level_per_eV_per_atom": 0.2, "mean_states_per_eV_per_atom_in_ranges_from_the_fermi_level": {"−1.5 to 0 eV": 0.24, "−0.3 to 0 eV": 0.25, "0 to 0.3 eV": 0.15, "0 to 1.5 eV": 0.11}, "shares_at_the_fermi_level_percent": {"F 2p": 65, "Hg 5d": 31, "the rest": 4}, "states_at_the_fermi_level_per_eV_per_atom_of_its_element": {"Hg 5d": 0.59, "F 2p": 0.2}}, "structure": {"cell": {"a": 13.373, "b": 7.28, "c": 7.936, "beta": 92.97}, "sites": [["Rb", "2a", 0, 0, 0], ["Rb", "4i", 0.2591, 0, 0.7374], ["Rb", "4i", 0.2786, 0, 0.2609], ["Hg", "4h", 0, 0.2488, 0.5], ["F", "4i", 0.0353, 0, 0.6787], ["F", "4i", 0.4877, 0, 0.3168], ["F", "8j", 0.1551, 0.2443, 0.4752], ["F", "8j", 0.1775, 0.2316, 0.0022]], "relaxed_in": "r²SCAN", "starting_structure": "a calculated one from the Alexandria database"}, "ground_state": {"method": "r²SCAN", "program": "our DFT code", "energy_above_hull_meV_per_atom": 72, "magnetic_order": "ferromagnetic", "kind_of_order_is_decided_in_this_method": false}, "notes_on_the_results": {"notes": ["Within 1.5 eV of the Fermi level the density of states, per eV and atom and averaged over about 0.1 eV, is highest (0.42) at +0.60 eV. It stays above half of that from +0.48 to +0.68 eV. Within 1.5 eV of the Fermi level it is lowest (0.000) at the upper end of that range.", "The remaining notes are on the crystal's structure and ground state.", "The magnetic order is undecided, since the lowest states are too close to rank with confidence."]}, "run_times": {"this_property": ["Our DFT code, r²SCAN single point with density of states (19 atoms, 180 k-points, 1,089-point k-mesh for the density of states, spin-polarised): 4.2 min on 16 vCPUs (Intel Xeon)."]}}